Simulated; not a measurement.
{"formula": "LaMnRhGe2", "space_group": "I-4m2", "property": "magnetic moments under pressure", "method": {"name": "r²SCAN, from cells of slightly less and more volume with the shape and atoms relaxed, at 0 K", "program": "dft", "known_error": "In our tests of r²SCAN on three strongly magnetic metals, the net moment's fall with pressure was within 12% of the measured one in two of them, but three times too small in YFe₂, and in 29 crystals whose d ln m/d ln V was 1 or more, another meta-GGA found no magnetic order in half, and typically differed by a factor of two in the rest."}, "notes": ["The remaining notes are on the crystal's structure and ground state.", "r²SCAN can give a metal moments that are too large, or that the real one lacks, and can choose the wrong order."], "caution": "The crystal's structure or ground state is in some doubt; see the notes after the results.", "values": {"log_moment_slope_with_log_volume": 0.56, "hydrostatic_bulk_modulus_GPa": 107}, "structure": {"cell": {"a": 4.167, "c": 10.905}, "sites": [["La", "2a", 0, 0, 0], ["Mn", "2c", 0, 0.5, 0.25], ["Rh", "2d", 0, 0.5, 0.75], ["Ge", "4e", 0, 0, 0.3793]], "relaxed_in": "r²SCAN", "starting_structure": "a calculated one from the Open Quantum Materials Database"}, "ground_state": {"method": "r²SCAN", "program": "dft", "energy_above_hull_meV_per_atom": 0, "magnetic_order": "antiferromagnetic"}, "notes_on_the_results": {"notes": ["With 2% less and more volume (steps of 0.02 in ln V), and the shape and atoms relaxed, in the same magnetic order, the pressure changes by +2.24 and −2.04 GPa, which is a bulk modulus of 107 GPa. Each 1% of volume changes a by 0.32% and c by 0.35%.", "The integral of the spin density's size, which is 0.89 μB per atom, changes by −1.16% when squeezed and by +1.09% when stretched, so d ln m/d ln V is 0.56.", "The remaining notes are on the crystal's structure and ground state.", "In its magnetic order, a distortion shifts atoms by up to 0.01 Å, which is averaged out in the structure that is given."]}, "run_times": {"this_property": ["r²SCAN relaxation in a fixed cell, 7 runs (10 atoms, 480 k-points, spin-polarised): from 43 s (2 steps) to 70 s (4 steps) on 16 vCPUs (AMD EPYC), summing to 6.4 min."]}}